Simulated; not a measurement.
{"formula": "Mn3O4", "space_group": "I4_1/amd", "property": "relaxed structure and ground state", "method": {"name": "vdW-DF2", "program": "VASP 6.6.1", "in_general": "The crystal is relaxed with density functional theory in VASP, a plane-wave PAW code, using vdW-DF2, a nonlocal van der Waals functional, with spin. DFT starts from a learned potential's guess (PET-MAD or PET-OMat) where that lies near the starting structure, and from the starting structure too where the guess goes far. A few collinear magnetic orders are tried wherever a moment survives, and the relaxation keeps the starting symmetry unless such an order lowers it. All this is at 0 K, for perfectly ordered crystals, without zero-point energy, spin–orbit coupling or a Hubbard U. VASP gives the energies, forces and stresses, and our own optimiser moves the atoms and the cell, with the stress corrected for the finite cutoff.", "caveats": ["This functional's exchange is a GGA's, which makes a magnetic insulator's gap far too narrow, or closes it. In our test rev-vdW-DF2 gave NiCl₂ 1.0 eV, where HSE06 gave 4.2."]}, "notes": ["This functional's exchange is a GGA's, which makes a magnetic insulator's gap far too narrow, or closes it. In our test rev-vdW-DF2 gave NiCl₂ 1.0 eV, where HSE06 gave 4.2."], "structure": {"origin_choice": 2, "cell": {"a": 5.86, "c": 9.708}, "sites": [["Mn", "4a", 0, 0.75, 0.125], ["Mn", "8d", 0, 0, 0.5], ["O", "16h", 0, 0.0271, 0.2536]], "relaxed_in": "vdW-DF2", "starting_structure": "a measured one from the Crystallography Open Database", "before_relaxation": {"space_group": "I4_1/amd", "origin_choice": 2, "cell": {"a": 5.769, "c": 9.46}, "sites": [["Mn", "4a", 0, 0.75, 0.125], ["Mn", "8d", 0, 0, 0.5], ["O", "16h", 0, 0.0277, 0.2592]]}}, "values": {"volume_Å3_per_atom": 11.91, "density_g_per_cm3": 4.56, "formation_energy_eV_per_atom": -1.965, "band_gap_eV": 0.91, "least_direct_gap_eV": 0.93, "magnetic_order": "antiferromagnetic", "net_spin_moment_μB_per_formula_unit": 0.0, "largest_atomic_spin_moment_μB": 3.79}, "measured": ["Measured at 295 K: a = 5.769 Å and c = 9.460 Å (Baron et al., American Mineralogist 83, 786, 1998; COD 9001963). The relaxed volume is 5.9% larger. In the measured cell, the relaxed fractional coordinates put every atom within 0.06 Å of its measured place."], "notes_on_the_results": {"notes": ["Relaxed Mn₃O₄: space group I4_1/amd, 14 atoms in the primitive cell, 11.91 Å³ per atom, 4.56 g/cm³", "Neighbours: Mn1 has 4 O at 2.05 Å [MnO₄ tetrahedron, angles 105 to 112°]. Mn2 has 6 O (4 at 1.96 and 2 at 2.40 Å) [MnO₆ octahedron, uneven bonds, angles 83 to 97°]. O has 4 Mn (2 at 1.96, 1 at 2.05 and 1 at 2.40 Å). The shortest Mn–Mn distance is 2.93 Å.", "Formation energy: −1.965 eV per atom, from antiferromagnetic γ-Mn (space group I4/mmm, not its usual form) and O₂ molecules.", "Magnetism: antiferromagnetic, with no net moment. Spins are opposed in all of the Mn2–Mn2 pairs at 2.93 Å and in half at 3.19 Å. The spins form (110) layers 1.0 Å apart, two up and two down. The moments within atomic spheres, whose radii are about 0.4 of each atom's shortest bond and so grow with it, are Mn1 ±3.79; Mn2 ±3.10; O ±0.06 and ±0.03 μB.", "No state is clearly lower than this one, of those found from 15 collinear starts. On the structure relaxed from parallel spins, rougher runs with fewer k-points give the states these energies in meV per Mn, by the share of pairs that are opposed: this order (all of Mn2–Mn2 at 2.96 Å, half of Mn1–Mn2 at 3.53 Å and all of Mn1–Mn1 at 3.84 Å), −132; 3/4 of Mn2–Mn2 at 2.96 Å, 5/8 of Mn1–Mn2 at 3.53 Å and 1/4 of Mn1–Mn1 at 3.84 Å, −130; half of Mn2–Mn2 at 2.96 Å, 3/4 of Mn1–Mn2 at 3.53 Å and none of Mn1–Mn1 at 3.84 Å, −129; parallel, 0. With each relaxed and with the full k-points, this state lies 143 meV per Mn below parallel spins. The list leaves out further states, from −128 up. In the list, the state at 0 is a metal.", "This order strains the crystal by up to 0.3% and shifts atoms by up to 0.04 Å, which is averaged out in the structure above. Before that averaging, Mn2 has 6 O (4 at 1.94 to 1.99 and 2 at 2.39 to 2.41 Å).", "Band gap (vdW-DF2): 0.91 eV, indirect, from a point near k = (0.31, 0.31, 0) to a point near k = (0.51, 0.49, 0.28). The least direct gap is 0.93 eV, at a point near k = (0.5, 0.5, 0.3). Here k is in the reciprocal axes of the conventional cell."]}, "run_times": {"this_calculation": ["VASP, vdW-DF2 single point, 17 runs (14 atoms, spin-polarised): from 55 s (3×3×3 k-mesh, light settings) to 5.5 min (128 k-points) on 16 vCPUs, summing to 41 min.", "VASP, vdW-DF2 single point, 7 runs (28 atoms, 64 k-points, spin-polarised): from 5.0 min (light settings) to 12 min on 32 vCPUs, summing to 53 min.", "The learned potential PET-OMat, finite-difference Hessian to precondition DFT's relaxation, 7 runs: from 10 s (14 atoms) to 15 s (28 atoms) on 4 vCPUs, summing to 84 s.", "VASP, vdW-DF2 relaxation, 5 runs (14 atoms, spin-polarised): from 5.4 min (5×5×5 k-mesh, 3 steps) to 11 min (75 k-points, 4 steps) on 16 vCPUs (AMD EPYC), summing to 43 min.", "VASP, vdW-DF2 relaxation, 2 runs (28 atoms, spin-polarised, 4 steps): 20 min (30 k-points) and 21 min (36 k-points) on 32 vCPUs (Intel Xeon).", "VASP, vdW-DF2 single point with band energies (14 atoms, 128 k-points, bands at 348 k-points, spin-polarised): 29 min on 16 vCPUs (Intel Xeon).", "Together these used 80 vCPU-hours."]}}